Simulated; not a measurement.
{"formula": "ScNiSb", "space_group": "F-43m", "property": "surface energy and band edges", "of": {"face": "(1 0 0)", "termination": "half a plane of Ni, with ScSb at 1.52 Å beneath it as cut"}, "method": {"name": "r²SCAN on a slab, with HSE06 for the band edges that are marked so", "program": "dft", "known_error": "In our tests on ten faces, ionisation energies were on average 0.4 eV off in HSE06 and 0.8 in r²SCAN, and up to 1.1 and 1.7 too low (MgO), and seven faces' affinities 0.3 and 0.4 eV off on average, and up to 0.9 and 1.2; the surface energy is untested."}, "notes": ["The slab has no spin, so any moment that Ni would take up at the face is left out.", "The band edges are the crystal's own, and leave out the face's states in the gap.", "The cut leaves half of one plane on each side, and a face that ends in a whole plane can have very different values.", "The cut breaks 10.8 Ni–Sb (2.63 Å), 10.8 Sc–Ni (2.63 Å) and 10.8 Sc–Sb (3.04 Å) bonds per nm², for the two new faces together.", "The slab is bare and stoichiometric. A learned potential (PET-OMat) chose its cut and starting positions, from which r²SCAN relaxed it, with its middle held. A reconstruction may have been missed.", "The values leave out spin–orbit coupling."], "caution": "The crystal's structure or ground state is in some doubt; see the notes after the results.", "structure": {"cell": {"a": 6.077}, "sites": [["Sc", "4a", 0, 0, 0], ["Ni", "4c", 0.25, 0.25, 0.25], ["Sb", "4b", 0.5, 0.5, 0.5]], "relaxed_in": "r²SCAN", "starting_structure": "a calculated one from the Materials Project", "slab": {"atoms": 42, "thickness_A": 21.3, "surface_cell": {"a": 6.08, "b": 6.08, "gamma": 90.0}}}, "values": {"surface_energy_J_per_m2": 1.55, "ionisation_energy_eV": 3.8, "electron_affinity_eV": 3.44, "ionisation_energy_hse06_eV": 3.74, "electron_affinity_hse06_eV": 3.35, "gap_at_face_eV": 0.07, "filled_surface_states_above_valence_top_eV": 0.29, "tensile_surface_stress_averaged_over_directions_N_per_m": 0.4, "outer_atoms_move_out_from_slab_middle_A": {"Ni": -0.36}}, "ground_state": {"method": "r²SCAN", "program": "dft", "energy_above_hull_meV_per_atom": 0, "magnetic_order": "none"}, "notes_on_the_results": {"notes": ["Another cut of this face gives 1.57 J/m², as the mean of its two sides.", "The remaining notes are on the crystal's structure and ground state.", "Without spin–orbit coupling, a narrow gap in r²SCAN of a compound of Sb, Te, Hg or Tl can be too wide as well as too narrow."]}, "run_times": {"this_property": ["The learned potential PET-OMat, first guess at the structure, which DFT may not use (3 atoms): 9 s on 4 vCPUs (AMD EPYC).", "The learned potential PET-OMat, screening and relaxations of candidate slabs, 3 runs (at most 128 atoms): from 15 s (1 face) to 64 s (7 faces) on 16 vCPUs, summing to 1.7 min.", "r²SCAN relaxation in a fixed cell, 9 runs (cell with vacuum): from 13 s (12 atoms, 81 k-points, 3 steps) to 39 s (30 atoms, 16 k-points, 4 steps) on 16 vCPUs (AMD EPYC), summing to 4.2 min.", "r²SCAN relaxation in a fixed cell (12 atoms, 36 k-points, cell with vacuum, 4 steps): 48 s on 4 vCPUs (Intel Xeon).", "r²SCAN single point, 14 runs: from 11 s (3 atoms, 490 k-points) to 1.9 min (21 atoms, 35 k-points, cell with vacuum) on 4 vCPUs, summing to 7.9 min.", "r²SCAN single point, 8 runs (cell with vacuum): from 21 s (30 atoms, 25 k-points) to 42 s (42 atoms, 25 k-points) on 16 vCPUs (AMD EPYC), summing to 4.0 min.", "r²SCAN single point with band energies, 2 runs (cell with vacuum): 52 s (42 atoms, 25 k-points, bands at 16 k-points) and 71 s (30 atoms, 35 k-points, bands at 26 k-points) on 16 vCPUs (AMD EPYC).", "r²SCAN single point with band energies (3 atoms, 7×7×7 k-mesh, bands at 1 k-point): 4 s on 4 vCPUs (AMD EPYC).", "HSE06 single point with band energies (3 atoms, 7×7×7 k-mesh, bands at 2 k-points): 18 s on 16 vCPUs (AMD EPYC).", "HSE06 single point, 4 runs (cell with vacuum): from 80 s (12 atoms, 25 k-points) to 17 min (30 atoms, 9 k-points) on 16 vCPUs (AMD EPYC), summing to 27 min.", "Together these used 11 vCPU-hours.", "These runs were for 4 cuts of its faces together."]}}